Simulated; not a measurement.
{"formula": "Hf2MoIr", "space_group": "P4/mmm", "property": "optical response and colour of a metal", "method": {"name": "r²SCAN", "program": "dft", "known_error": "In our tests on 21 metals, its reflectance near 633 nm missed the measured one by 4 percentage points in the median, but by 19 to 28 in copper, TiN and AuAl₂, and in an earlier test by 38 in VN."}, "notes": ["The spectrum is that of independent particles, without local fields or spin–orbit coupling. The free electrons' damping isn't calculated, but taken as 0.1 eV. The transitions between bands are smeared by 0.1 eV, and their lifetimes, which would smooth peaks and dips, are left out.", "A reflectance is a flat surface's at normal incidence, and the colour is that of its mirror reflection in daylight. They and ε are means over polarisations. The film is free-standing and has that mean ε, and the sunlight is AM1.5G. The sphere is far smaller than the wavelength, and a value for a range is a mean over photon energy. The dip is the lowest clear local minimum from 390 to 750 nm, and its place is only rough.", "The lowest plasmon is taken as the first energy at which ε₁ rises through zero with an ε₂ under 2, or under 5 if that zero is sharp. The strongest peak of energy loss can lie far higher. Over 8 eV ε₁ often grazes zero, so the plasmon can be many eV wide, and another zero could have counted. Its energy hasn't been tested against measurement."], "caution": "The crystal's structure or ground state is in some doubt; see the notes after the results.", "structure": {"cell": {"a": 3.281, "c": 6.569}, "sites": [["Hf", "2g", 0, 0, 0.2496], ["Mo", "1c", 0.5, 0.5, 0], ["Ir", "1d", 0.5, 0.5, 0.5]], "relaxed_in": "r²SCAN", "starting_structure": "a calculated one from the Alexandria database"}, "values": {"unscreened_plasma_energy_of_free_electrons_eV": 4.72, "least_unscreened_plasma_energy_over_polarisations_eV": 4.15, "polarisation_of_plasmon_and_onset": "across c", "lowest_plasmon_eV": 13.91, "interband_onset_eV": null, "reflectance_percent": {"450 nm": 47, "550 nm": 51, "633 nm": 57, "650 nm": 59}, "permittivity_at_633_nm": {"ε1": -2.3, "ε2": 17}, "dip_in_reflectance": {"wavelength_nm": 480, "reflectance_percent": 45}, "interband_ε2": {"0.5 eV": 87, "0.75 eV": 46, "1 eV": 42, "1.25 eV": 39, "1.5 eV": 28, "2 eV": 17, "3 eV": 17, "5 eV": 14}, "plasmonic_quality_−ε1/ε2_at_633_nm": 0.13, "colour_CIELAB": {"L*": 77, "a*": 4, "b*": 4, "C*": 6}, "sunlight_absorbed_by_an_opaque_piece_percent": 40, "daylight_through_a_10_nm_film_percent": 27, "width_of_hyperbolic_range_eV": 0.0, "absorption_of_a_small_sphere_in_water_um2_per_um3": {"400 to 700 nm": 14, "700 to 1350 nm": 4.3}, "mean_interband_ε2_from_800_to_2500_nm": 45}, "ground_state": {"method": "r²SCAN", "program": "dft", "energy_above_hull_meV_per_atom": 65, "magnetic_order": "none"}, "notes_on_the_results": {"notes": ["The free electrons' plasma energy is 4.72 eV (5.0 across c and 4.1 along c). The plasmon is given for light polarised across c, where the crystal conducts best. That polarisation's ε₁ first rises through zero at 2.38 eV, but with an ε₂ of 13 that is too damped to count as a plasmon. The lowest zero that is sharp, or has little loss, is the plasmon at 13.91 eV.", "For light polarised across c, the ε₂ of the transitions between bands is already over 1 at 0.3 eV, the lowest energy that is looked at, so no onset is given. A clear window, in which it stays under 1 just above the plasmon, is looked for only where the plasmon lies under 5 eV.", "At 633 nm, by axis, ε is −6.8 + 15i across c and 6.7 + 22i along c. Depending on the polarisation, it reflects 60% across c and 51% along c, a contrast of 9 points.", "The absorption of a small sphere of it in water has no strong, clear peak between 0.5 and 5 eV, but rises to 38 μm² per μm³ by 5 eV. The sphere's plasmon needs ε₁ near −3.5 and a small ε₂.", "From 1.17 eV to 2.38 eV, ε₁ is negative for one polarisation and positive for another, and that is the widest of several such stretches. But to count as hyperbolic it has to be larger in size than ε₂ in both, and no such range is 0.05 eV wide. Within that stretch it comes nearest at 1.80 eV, where ε is −12 + 18i across c and 7.7 + 22i along c.", "The remaining notes are on the crystal's structure and ground state.", "Another structure of this formula, one from the Materials Project in space group Fm-3m, lies 53 meV per atom below the crystal."]}, "run_times": {"this_property": ["r²SCAN single point with independent-particle optics (4 atoms, 800 k-points, 400-point k-mesh for the optics, 85 bands, k·p interpolation between the k-points): 70 s on 4 vCPUs (Intel Xeon)."]}}